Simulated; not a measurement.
{"formula": "Rh8SnGe2", "space_group": "Immm", "property": "plasma frequency and Fermi velocity", "method": {"name": "r²SCAN", "program": "The DFT code and BoltzTraP2 26.3.1", "known_error": "In our tests on 28 metals, its plasma frequencies missed the measured ones by 13% in the median and were mostly too high, most of all in the magnets Fe and FeSn, at 1.7 and 2.6 times the measured."}, "notes": ["BoltzTraP2 interpolated the bands from 560 irreducible k-points. The sums over the Fermi surface are at 300 K, without spin–orbit coupling. The plasma frequency is Drude's, unscreened. All electrons are taken to have one mean free path λ, which isn't calculated. Correlations that make electrons heavier are left out."], "values": {"plasma_frequency_eV": 3.46, "rms_fermi_velocity_1e5_m_per_s": 2.78, "resistivity_times_mean_free_path_1e-16_ohm_m2": 12.2, "lowest_plasma_frequency_eV": 3.29, "highest_plasma_frequency_eV": 3.61, "resistivity_times_mean_free_path_along_best_axis_1e-16_ohm_m2": 11.2, "resistivity_times_mean_free_path_along_worst_axis_1e-16_ohm_m2": 13.2}, "structure": {"cell": {"a": 4.02, "b": 6.647, "c": 12.116}, "sites": [["Rh", "4g", 0, 0.3008, 0], ["Rh", "4i", 0, 0, 0.1485], ["Rh", "8l", 0, 0.221, 0.3334], ["Sn", "2b", 0, 0.5, 0.5], ["Ge", "4j", 0.5, 0, 0.3144]], "relaxed_in": "r²SCAN", "starting_structure": "a calculated one from the Alexandria database"}, "ground_state": {"method": "r²SCAN", "program": "dft", "energy_above_hull_meV_per_atom": 89, "magnetic_order": "none"}, "notes_on_the_results": {"notes": ["The plasma frequency is 3.61 eV along b, 3.48 along a and 3.29 along c, with a root mean square of 3.46. On their own k-mesh, these sums have 0.87 states per eV and atom at the Fermi level.", "The resistivity times λ is 11.2 × 10⁻¹⁶ Ω m² along a, 12.5 along b and 13.2 along c, with a harmonic mean of 12.2."]}, "run_times": {"this_property": ["r²SCAN single point with band energies, 5 runs (11 atoms, 300 k-points): from 9 s (bands at 93 k-points) to 34 s (bands at 560 k-points) on 16 vCPUs (Intel Xeon), summing to 1.9 min.", "BoltzTraP2, band interpolation and Boltzmann transport, 3 runs (11 atoms, 8 bands): from 4 s (93 irreducible k-points) to 4 s (560 irreducible k-points) on 4 vCPUs (Intel Xeon), summing to 12 s.", "Together these used 31 vCPU-minutes."]}}